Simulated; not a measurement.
{"formula": "ZrMo2O8", "space_group": "C2/m", "property": "point defect", "of": {"defect": "Nb on Mo's site"}, "method": {"name": "DD-RSH-CAM supercell at one k-point, with the atoms relaxed from where r²SCAN+rVV10 left them after a search in PBEsol, and corrected for its size, with r²SCAN+rVV10's changes of energy in a larger supercell of 132 atoms", "program": "VASP 6.6.1, with our DFT code for the band gap and the permittivities, and pydefect 0.10.1 for the correction", "known_error": "Four deep acceptors' levels were 0.4 to 1.2 eV deeper than measured; those tests had no larger supercell and no relaxation in the hybrid."}, "notes": ["Charges from +3 to −1 were calculated, in a supercell of 66 atoms whose images lie 9.7 Å apart. There, at one mean-value k-point, away from Γ, VASP relaxed 25 defect structures with PBEsol, and then, with r²SCAN+rVV10, the best at each charge that the defect held. A relaxation stops, often at its first step in the second functional, once it is predicted to gain under 4 meV more in the first or 8 meV in the second, and that gain is counted. One that runs out of steps may have up to 50 meV left. The size correction (after Kumagai and Oba) uses a static permittivity of 10 to 24 by axis.", "Where Nb has a partly filled d or f shell, its levels are less sure, since its starting structures and spins are r²SCAN's, and a hybrid too can misplace such a shell.", "This Nb has no valence electron left to give once the defect's charge is −1, so at +3 the further holes are on the host's atoms, some of which may have formed a new bond. Only the nearest neighbours are listed, so longer bonds may be left out.", "The remaining notes are on the crystal's structure and ground state.", "In a wide-gap oxide of Ti, V, Nb, Ta, Mo or W, the gap in r²SCAN+rVV10 is typically 0 to 15% below the measured edge of absorption, by our tests."], "caution": "Some of these results are doubtful; see the notes after them.", "values": {"host_band_gap_eV": 5.92, "stable_charges": null, "transition_levels": [{"charges": "+3/+2", "above_valence_band_eV": 1.63, "below_conduction_band_eV": 4.28}, {"charges": "+2/0", "above_valence_band_eV": null, "below_conduction_band_eV": null}, {"charges": "0/-1", "above_valence_band_eV": 2.51, "below_conduction_band_eV": 3.4}], "capture_of_a_carrier": {"charge_before": 0, "captures": "electron", "zero_phonon_line_eV": 3.4, "relaxation_energy_eV": 1.64, "mean_phonon_energy_meV": 74, "huang_rhys_factor": 22.2, "classical_barrier_to_nonradiative_capture_eV": 0.47, "emission_peak_if_radiative_eV": 1.76, "emission_width_at_300_K_eV": 0.87}}, "structure": {"cell": {"a": 9.713, "b": 6.024, "c": 5.383, "beta": 94.35}, "sites": [["Zr", "2a", 0, 0, 0], ["Mo", "4i", 0.3452, 0, 0.3172], ["O", "4i", 0.1612, 0, 0.284], ["O", "4i", 0.3882, 0, 0.6325], ["O", "8j", 0.107, 0.2446, 0.8243]], "relaxed_in": "r²SCAN+rVV10", "starting_structure": "a calculated one from the Materials Project"}, "ground_state": {"method": "r²SCAN+rVV10", "program": "our DFT code", "energy_above_hull_meV_per_atom": 26, "magnetic_order": "none"}, "notes_on_the_results": {"notes": ["VASP then relaxed the perfect cell and five of the defect's structures in DD-RSH-CAM, on the same lattice but without dispersion forces. The perfect cell's atoms moved by up to 0.13 Å, which gained 1.62 eV, and the defect's structures were given the same moves beforehand. The valence-band top is the perfect cell's highest level, moved by r²SCAN's step from its k-point to the true top. The gap of 5.92 eV is DD-RSH-CAM's by our DFT code on r²SCAN's structure, plus the 0.32 eV by which relaxing widened it at the cell's k-point. DD-RSH-CAM's share of exact exchange falls from 100% at short range to 24% at long range, which is the inverse of the crystal's electronic permittivity, and is half way between at 0.4 Å. Where a band edge is made of d levels whose shell isn't full, DD-RSH-CAM's gap can be far too wide: by 1 to 3 eV in the monoxides from MnO to NiO (Liu et al., 2020, J. Phys.: Condens. Matter 32, 015502). In our tests it is 0.7 eV too wide in TiO₂, whose shell is empty, and in LiCoO₂, whose cobalt has no moment, it is 6.5 eV where HSE06 gives 4.2.", "The study in r²SCAN has these doubts. The closed shell at a charge of +1 came out unstable beside a stable open one, from whose structure it wasn't started. So a lower form or spin of it may have been missed, and its energy and levels aren't settled. The hybrid started only from its structures, so a level beside a charge of +1 isn't settled here either.", "With r²SCAN+rVV10, VASP also relaxed the states that are stable or nearly so in a larger supercell, of 132 atoms whose images lie 12.3 Å apart, and corrected them likewise. That changed their energies by +0.10 eV at +3, +0.07 eV at +2, +0.04 eV at +1, −0.01 eV at 0 and +0.02 eV at −1. DD-RSH-CAM wasn't run in that cell, and its energies at those charges are given the same changes.", "As the Fermi level rises through the gap, the defect's charge seems to go from +3 to +2, then 0, then −1. (+3/+2) lies 1.63 eV above the valence-band top and 4.28 eV below the conduction-band bottom. (+2/0) isn't settled, and came out 2.45 eV above the valence-band top and 3.46 eV below the conduction-band bottom. It takes more than one electron at once (negative U), and there the charge +1 lies 0.31 eV higher. (0/−1) lies 2.51 eV above the valence-band top and 3.40 eV below the conduction-band bottom.", "Counting from the valence-band top, the study from r²SCAN+rVV10's energies, in HSE06's gap of 4.3 eV, has (+3/+2) at 0.49 eV; (+2/−1) at 1.29 eV. That puts (+3/+2) 3.80 eV and (+2/−1) 2.99 eV below HSE06's conduction-band bottom. Not all of that study's levels are settled.", "At a charge of −1, it has 4 O at 1.79 to 1.86 Å, where Mo had 4 O at 1.68 to 1.76 Å. At a charge of 0, with one unpaired electron and 85% of the atoms' spin on one O, it has 4 O at 1.82 to 2.02 Å, where Mo had 4 O at 1.68 to 1.76 Å. At a charge of +2, with one unpaired electron and 93% of the atoms' spin on two O, it has 5 O at 1.78 to 2.09 Å, where Mo had 4 O at 1.68 to 1.76 Å, and lies 0.6 Å off the site, and one O atom has moved 1.3 Å off its site. At a charge of +3, it has 4 O at 1.76 to 2.03 Å, where Mo had 4 O at 1.68 to 1.76 Å (of which 1 O is now 2.46 Å away), and lies 1.5 Å off the site, and one O atom has moved 1.5 Å off its site.", "The defect's own relaxation in DD-RSH-CAM gained 0.29 eV at +3, 0.18 eV at +2, 0.16 eV at +1, 0.12 eV at 0 and 0.06 eV at −1.", "At a charge of 0 the defect can capture an electron from the conduction-band bottom, which frees 3.40 eV. The atoms then move, by 3.2 amu^½ Å in mass-weighted distance, and give 1.64 eV to phonons, so the emission peaks at 1.76 eV. Of that relaxation, 0.37 eV is the correction for the cell's size, mostly for the ions' polarisation beyond it. The motion and its forces are only those within the cell. By the forces that set off that motion, the phonons' mean energy is 74 meV, and so the Huang–Rhys factor is 22. That makes the band 0.82 eV wide at half its height in the cold, and 0.87 eV at 300 K. The two states' parabolas cross 0.47 eV up, which is the classical barrier to capture without light. Any error in DD-RSH-CAM's gap passes into these energies. Stiff modes rule the phonons' mean energy, so the Huang–Rhys factor is a lower bound. This hybrid's light wasn't checked against measurement.", "In the study in r²SCAN, the last hole at a charge of +3 is bound hardly more deeply, if at all, than one that traps itself in the perfect crystal, which gains 0.69 eV with its self-interaction avoided. So it may belong or pass to the host, and that charge may not be stable.", "The remaining notes are on the crystal's structure and ground state.", "The crystal's relaxation moved far from the starting structure.", "The crystal lies 26 meV per atom above another structure of this formula, a measured one (COD 1540280) in space group C2/c."]}, "run_times": {"this_property": ["Our DFT code, r²SCAN DFPT permittivity and Born charges with their ground state (11 atoms, 72 k-points, further k-points of its own for the field's response): 10 s on 16 vCPUs (AMD EPYC).", "Our DFT code, RPA@r²SCAN dielectric matrix at one q-point with its ground state (11 atoms, 4 k-points, 655 empty bands, 150 eV screening cutoff): 12 s on 16 vCPUs (AMD EPYC).", "Our DFT code, DD-RSH-CAM single point (11 atoms, 36 k-points): 25 s on 16 vCPUs (AMD EPYC).", "Our DFT code, DD-RSH-CAM's screened stand-in single point with band energies (11 atoms, 36 k-points, bands at 5 k-points): 61 s on 16 vCPUs (AMD EPYC).", "Our DFT code, r²SCAN single point, 2 runs (11 atoms): 8 s (72 k-points) and 14 s (240 k-points) on 4 vCPUs (AMD EPYC).", "Our DFT code, r²SCAN single point with band energies (11 atoms, 72 k-points, bands at 123 k-points): 7 s on 16 vCPUs (AMD EPYC).", "Our DFT code, r²SCAN single point with band energies, 2 runs (11 atoms): 8 s (135 k-points, bands at 4 k-points) and 9 s (72 k-points, bands at 19 k-points) on 4 vCPUs (AMD EPYC).", "Our DFT code, HSE06 single point with band energies (11 atoms, 36 k-points, bands at 5 k-points): 49 s on 16 vCPUs (AMD EPYC).", "Our DFT code, r²SCAN DFPT Γ-point phonons, permittivity and Born charges with their ground state (11 atoms, 72 k-points, further k-points of its own for the field's response): 19 s on 16 vCPUs (AMD EPYC).", "pydefect, finite-size charge corrections, 36 runs: 2 to 3 s each on 4 vCPUs, summing to 81 s.", "Its runs, timed or not, include those on the perfect crystal, and the semilocal search for the defect's structures."]}}